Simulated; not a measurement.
{"formula": "Ho9CSb5O4", "space_group": "P4/n", "property": "orbital make-up of the electronic states", "method": {"name": "r²SCAN, with Löwdin's projections of the states", "program": "our DFT code", "known_error": "In our tests on 61 crystals, our DFT code and VASP agreed within 0.05 eV on a centre and 1 point on a share nine times in ten, but another choice of orbitals often changes a share by 10 to 60% of itself, and typically moves a centre by 0.1 eV, or by 0.3 for an early metal's d and 0.7 for a metal's p."}, "notes": ["Our DFT code projects the states on free atoms' orbitals, made orthogonal by Löwdin's method, and our own script averages over energy, so counts and shares are approximate.", "A shell's centre is the mean energy of the middle 80% of its filled states, over all its element's atoms, and its marks are the means around their 10% and 90% points. Its count includes its share of the bonds, so a formally empty shell has one too.", "What a shell has below the lowest energy that is counted, as in the 2s bands of N, O and F, is left out, so its count can be short.", "Energies are from the Fermi level, and states are counted down to −12 eV, or −17 for Sb 5s. A shell may have gaps between its marks, so its centre is a mean and needn't be a level. Weight in a distant band can pull a mark far out, and the centre too.", "Densities of states are of both spins, and are converged to about 5%, except beside narrow peaks and in dips. Those at the Fermi level are averaged over about 0.1 eV, so beside a steep edge they take in its tail.", "The rest of the states lies in shells that aren't named, such as most elements' outer s, or in no orbital, as between the atoms. Most metals' empty p shells aren't projected on, so their neighbours' counts and shares take in part of that weight.", "The d shell of Ho is wide enough to take in part of the neighbours' states, so its weight in the filled states and at the Fermi level can be too high.", "These states are calculated without spin–orbit coupling, which would split Sb 5p.", "The remaining notes are on the crystal's structure and ground state.", "Ho is calculated as trivalent, with its 4f electrons held in the core, so their moment and levels are left out. Its PAW file is pslibrary's, regenerated with an added f projector that was set by agreement with VASP.", "The ground state's values with spin–orbit coupling are our DFT code's without it, plus the changes that VASP finds in r²SCAN, since our DFT code can't add it with our PAW files that hold 4f electrons in the core."], "structure": {"origin_choice": 2, "cell": {"a": 9.813, "c": 8.945}, "sites": [["Ho", "2c", 0.25, 0.25, 0.1886], ["Ho", "8g", 0.0257, 0.1699, 0.5037], ["Ho", "8g", 0.0452, 0.6448, 0.1635], ["C", "2c", 0.25, 0.25, 0.4403], ["Sb", "2c", 0.25, 0.25, 0.8331], ["Sb", "8g", 0.0577, 0.6534, 0.8067], ["O", "8g", 0.0234, 0.6282, 0.4066]], "relaxed_in": "r²SCAN", "starting_structure": "a calculated one from the Materials Project"}, "values": {"filled_shells": {"Ho 5d": {"electrons_per_atom": 1.7, "centre_eV": -3.45, "lower_mark_eV": -8.0, "upper_mark_eV": -1.1}, "C 2p": {"electrons_per_atom": 3.3, "centre_eV": -1.59, "lower_mark_eV": -2.9, "upper_mark_eV": -0.5}, "Sb 5s": {"electrons_per_atom": 1.5, "centre_eV": -9.22, "lower_mark_eV": -9.7, "upper_mark_eV": -8.0}, "Sb 5p": {"electrons_per_atom": 3.9, "centre_eV": -2.27, "lower_mark_eV": -3.7, "upper_mark_eV": -1.1}, "O 2p": {"electrons_per_atom": 4.9, "centre_eV": -5.23, "lower_mark_eV": -6.0, "upper_mark_eV": -4.0}}, "states_at_the_fermi_level_per_eV_per_atom": 0.076, "mean_states_per_eV_per_atom_in_ranges_from_the_fermi_level": {"−1.5 to 0 eV": 0.3, "−0.3 to 0 eV": 0.15, "0 to 0.3 eV": 0.029, "0 to 1.5 eV": 0.18}, "shares_at_the_fermi_level_percent": {"Ho 5d": 38, "Sb 5p": 33, "C 2p": 22, "O 2p": 4, "the rest": 4}, "states_at_the_fermi_level_per_eV_per_atom_of_its_element": {"Ho 5d": 0.061, "C 2p": 0.31, "Sb 5s": 0.001, "Sb 5p": 0.096, "O 2p": 0.013}}, "ground_state": {"method": "r²SCAN", "program": "our DFT code", "energy_above_hull_meV_per_atom": 0, "magnetic_order_without_4f_moments": "none"}, "notes_on_the_results": {"notes": ["Within 1.5 eV of the Fermi level the density of states, per eV and atom and averaged over about 0.1 eV, is highest (0.64) at the lower end of that range. Within 1.5 eV of the Fermi level it is lowest (0.024) at +0.20 eV."]}, "run_times": {"this_property": ["Our DFT code, r²SCAN single point with density of states (38 atoms, 4×4×4 k-mesh, 392-point k-mesh for the density of states): 6.7 min on 16 vCPUs (Intel Xeon)."]}}